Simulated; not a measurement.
{"formula": "Ca3Ge2As4", "space_group": "P2_1/c", "property": "Seebeck coefficient against doping and temperature", "of": {"carriers": "electrons"}, "method": {"name": "Boltzmann equation at a constant relaxation time, on r²SCAN's bands with spin–orbit coupling", "program": "The DFT code and BoltzTraP2 26.3.1", "known_error": "In our tests on 18 doped crystals with gaps under 1 eV in r²SCAN, it missed 76 measured coefficients by 24 μV/K in the median, and nine in ten by under 100. Our checks add no k-points between the lines that a note describes, so a value can occasionally be off by several times what they show, above all where many bands cross near an edge, as in a supercell."}, "notes": ["Each mass is that of one parabolic band with as many electrons and the same conductivity or Seebeck coefficient. Those are of the electrons alone, and count the undoped crystal's own among them.", "The values without an axis are for grains of all orientations side by side. In so low a symmetry the axes are the conductivity's principal ones, which are found anew at each doping and temperature.", "While one sign of carrier conducts, the coefficient depends on how the relaxation time changes with energy, and not on its length. The second set of values has scattering in proportion to the density of states, which in doped crystals missed measurements by more, nearly always falling short, and sometimes had the wrong sign.", "The highest power factor is sought among the dopings of 10¹⁷ to 10²¹ per cm³ that give the coefficient the carriers' own sign, and leave the Fermi level within 0.5 eV of the gap.", "Doping only moves the Fermi level in the static crystal's bands, which is crude at 10²¹ per cm³. Phonon drag and polarons are left out, and whether the crystal can be so doped or so heated isn't calculated."], "caution": "Some of these results are doubtful; see the notes after them.", "values": {"net_doping_per_cm3": [1e+18, 1e+19, 1e+20, 1e+21], "seebeck_coefficient_microvolt_per_K": {"300 K": [-538, -341, -162, -32], "600 K": [-626, -428, -234, -63], "900 K": [-528, -469, -275, -92]}, "seebeck_coefficient_with_scattering_by_density_of_states_microvolt_per_K": {"300 K": [-485, -288, -114, -12], "600 K": [-577, -380, -192, -29], "900 K": [-318, -422, -232, -49]}, "seebeck_coefficient_by_axis_microvolt_per_K": {"best conducting": {"300 K": [-543, -347, -170, -30], "600 K": [-632, -434, -239, -64], "900 K": [-579, -474, -278, -96]}, "second": {"300 K": [-527, -329, -142, -37], "600 K": [-605, -408, -215, -69], "900 K": [-475, -455, -263, -94]}, "third": {"300 K": [-538, -341, -166, -34], "600 K": [-637, -440, -248, -53], "900 K": [-392, -470, -277, -71]}}, "conductivity_over_relaxation_time_1e18_per_ohm_m_s": {"300 K": [0.045, 0.45, 4.5, 40], "600 K": [0.044, 0.44, 4.3, 37], "900 K": [0.052, 0.41, 4.0, 33]}, "conductivity_over_relaxation_time_by_axis_1e18_per_ohm_m_s": {"best conducting": {"300 K": [0.081, 0.82, 8.4, 77], "600 K": [0.083, 0.83, 8.4, 72], "900 K": [0.097, 0.79, 7.8, 66]}, "second": {"300 K": [0.039, 0.39, 3.7, 24], "600 K": [0.033, 0.33, 3.1, 23], "900 K": [0.037, 0.28, 2.7, 21]}, "third": {"300 K": [0.015, 0.15, 1.4, 18], "600 K": [0.015, 0.15, 1.5, 15], "900 K": [0.021, 0.15, 1.5, 12]}}, "undoped_seebeck_coefficient_microvolt_per_K": {"600 K": -105, "900 K": -143}, "undoped_seebeck_coefficient_with_scattering_by_density_of_states_microvolt_per_K": {"600 K": 383, "900 K": 184}, "undoped_seebeck_coefficient_by_axis_microvolt_per_K": {"best conducting": {"600 K": -304, "900 K": -304}, "second": {"600 K": -80, "900 K": -18}, "third": {"600 K": 352, "900 K": null}}, "undoped_conductivity_over_relaxation_time_1e18_per_ohm_m_s": {"600 K": 0.00094, "900 K": 0.03}, "undoped_conductivity_over_relaxation_time_by_axis_1e18_per_ohm_m_s": {"best conducting": {"600 K": 0.0015, "900 K": 0.049}, "second": {"600 K": 0.00071, "900 K": 0.024}, "third": {"600 K": 0.00062, "900 K": 0.018}}, "undoped_carriers_of_each_sign_per_cm3": {"600 K": 1.1e+16, "900 K": 4.2e+17}, "fermi_level_above_the_conduction_band_bottom_eV": {"300 K": [-0.1, -0.04, 0.04, 0.25], "600 K": [-0.25, -0.13, 0.0, 0.23], "900 K": [-0.41, -0.24, -0.05, 0.21]}, "conductivity_mass_in_electron_masses": {"300 K": [0.62, 0.62, 0.63, 0.71], "600 K": [0.64, 0.64, 0.65, 0.77], "900 K": [0.69, 0.69, 0.7, 0.85]}, "seebeck_mass_in_electron_masses": {"300 K": [1.4, 1.4, 1.5, 1.1], "600 K": [1.4, 1.4, 1.4, 1.1], "900 K": [1.3, 1.3, 1.3, 1.1]}, "highest_power_factor_over_relaxation_time_1e10_W_per_m_K2_s": {"300 K": 12, "600 K": 28, "900 K": 39}, "doping_at_that_power_factor_per_cm3": {"300 K": 2e+20, "600 K": 3e+20, "900 K": 4e+20}, "seebeck_coefficient_at_that_power_factor_microvolt_per_K": {"300 K": -125, "600 K": -161, "900 K": -170}, "gap_of_these_bands_eV": 0.9}, "structure": {"cell": {"a": 7.311, "b": 17.932, "c": 7.271, "beta": 111.66}, "sites": [["Ca", "4e", 0.2176, 0.1833, 0.0127], ["Ca", "4e", 0.2556, 0.0583, 0.5115], ["Ca", "4e", 0.2627, 0.5616, 0.5022], ["Ge", "4e", 0.2096, 0.6271, 0.0311], ["Ge", "4e", 0.3185, 0.7409, 0.9205], ["As", "4e", 0.0027, 0.5595, 0.7453], ["As", "4e", 0.03, 0.6862, 0.2238], ["As", "4e", 0.4857, 0.1954, 0.7684], ["As", "4e", 0.4946, 0.0659, 0.2526]], "relaxed_in": "r²SCAN", "starting_structure": "a measured one from the Crystallography Open Database"}, "ground_state": {"method": "r²SCAN", "program": "dft", "energy_above_hull_meV_per_atom": 0, "magnetic_order": "none"}, "notes_on_the_results": {"notes": ["The undoped crystal's own electrons and holes change the coefficient by 10 μV/K or more up to 10¹⁸ per cm³ at 900 K, and the second set's often at heavier doping and lower temperature too. Those values hang on the gap, and on giving electrons and holes the same relaxation time. r²SCAN usually makes a gap too narrow. In the DFT code and without spin–orbit coupling, HSE06 gives these bands a gap of 1.22 eV.", "The bands have a gap of 0.90 eV, against a gap of 0.92 eV without spin–orbit coupling.", "The sums count the calculated bands' states within 1.2 eV of the band edges, with BoltzTraP2's limit on the Fermi function's argument (fd._FD_XMAX) set to 60. For the second set, our script finds the mean squared velocity at each energy in bins of 0.005 meV, on up to eight randomly shifted k-meshes.", "BoltzTraP2 interpolated the bands from 828 k-points that symmetry leaves distinct, and misses further points near the edges by about 1 meV. The crystal's lattice planes lie up to 17.9 Å apart, so each k-point near a band edge was put on a line of 16 across the zone, at right angles to those planes. As a check, the sums were repeated with lines of half as many, and with a Fourier series that is smoother from one line to the next, each time with other random shifts. That changes the given tables of Seebeck coefficients and conductivities by 5% or less, with a coefficient's size taken as at least 86 μV/K and at most 500. Any that it changes by over 5%, or doesn't give, is null, as is an axis's coefficient wherever its conductivity is. So is any mass or power factor that rests on one, or itself changes by over 10%, or whose best doping isn't settled.", "The undoped values hang on the gap, and the coefficient above all on the assumption that electrons and holes have the same relaxation time. At 600 and 900 K the two sets disagree even in its sign, so the bands alone don't settle it. At 600 K they hold only for a perfect crystal, since a real one's defects can outnumber so few carriers. At 300 K so few carriers cross the gap that they aren't given.", "The remaining notes are on the crystal's structure and ground state.", "At its size, the gap in r²SCAN is typically 20 to 40% too narrow, by our tests, and can be under half the real one."]}, "run_times": {"this_property": ["r²SCAN+SOC single point with band energies, 6 runs (36 atoms, 24 k-points): from 78 s (bands at 24 k-points) to 8.8 min (bands at 64 k-points) on 16 vCPUs, summing to 35 min.", "r²SCAN+SOC single point with band energies, 7 runs (36 atoms, 24 k-points): from 4.5 min (bands at 79 k-points) to 17 min (bands at 78 k-points) on 16 vCPUs (Intel Xeon), summing to 68 min.", "BoltzTraP2, band interpolation and Boltzmann transport, 3 runs (36 atoms, 26 bands): from 16 s (429 irreducible k-points) to 52 s (828 irreducible k-points) on 4 vCPUs (Intel Xeon), summing to 1.8 min.", "Together these used 27 vCPU-hours."]}}